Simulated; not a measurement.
{"formula": "Ba5Si2Bi", "space_group": "I4/mcm", "property": "magnetic ground state among collinear orders", "method": {"name": "r²SCAN", "program": "dft", "known_error": "On insulators without a U in our tests, it told rightly whether a magnet has a net moment or is an antiferromagnet in 124 of 135, missed measured ordered moments by 0.4 μB on average, and gave an order to 9 of 22 that really have none. Its competing phases and elements may have used any of our builds. Put on one zero, their energies agreed within 0.13 meV per atom in nine of ten, but about one magnetic run in fifty ended in another state."}, "notes": ["The moments are spins alone, and a site's is that within a sphere whose radius is about 0.4 of its atom's shortest bond.", "A label such as Ba2 counts that element's sites, in the structure's order.", "The values leave out spin–orbit coupling.", "Without spin–orbit coupling, the gap in r²SCAN of a compound of Pb, Bi or Po can be far wider than the real one, as it is in PbTe and Bi₂Te₃."], "caution": "Some of these results are doubtful; see the notes after them.", "values": {"magnetic_order": "antiferromagnetic", "kind_of_order_is_decided_in_this_method": true, "net_moment_μB_per_formula_unit": 0.0, "site_moments_μB": {"Ba2": [0.05, -0.05], "Bi": [0.02, -0.02]}, "list_of_orders": [{"order": "the ground state's order (spins opposed in none of the Ba2–Ba2 pairs at 4.11 Å, all at 4.57 Å and none at 4.60 Å)", "energy_meV_per_magnetic_atom": -2.5}, {"order": "spins opposed in half of the Ba2–Ba2 pairs at 4.11 Å, half at 4.57 Å and half at 4.60 Å", "energy_meV_per_magnetic_atom": -2.5}, {"order": "spins opposed in all of the Ba2–Ba2 pairs at 4.11 Å, all at 4.57 Å and all at 4.60 Å", "energy_meV_per_magnetic_atom": -2.2}, {"order": "spins opposed in half of the Ba2–Ba2 pairs at 4.11 Å, none at 4.57 Å and half at 4.60 Å", "energy_meV_per_magnetic_atom": -1.8}, {"order": "parallel spins", "energy_meV_per_magnetic_atom": 0}]}, "structure": {"cell": {"a": 8.807, "c": 16.413}, "sites": [["Ba", "4c", 0, 0, 0], ["Ba", "16l", 0.1737, 0.6737, 0.1391], ["Si", "8h", 0.3977, 0.8977, 0], ["Bi", "4a", 0, 0, 0.25]], "relaxed_in": "r²SCAN", "starting_structure": "a calculated one from the Alexandria database"}, "ground_state": {"method": "r²SCAN", "program": "dft", "energy_above_hull_meV_per_atom": 0}, "notes_on_the_results": {"notes": ["By their coarse meshes of k-points, the list's energies can be several meV off.", "Spins are parallel out to 4.33 Å, and opposed in all of the Ba2–Ba2 pairs at 4.57 Å and in none at 4.60 Å. Each spin is spread over several atoms or lies between them. The spin density's absolute value adds up to 0.96 μB per formula unit, and the moments within atomic spheres, without their signs, to 0.20. The state that counts as parallel spins has a net moment of 1.00 μB per formula unit.", "This is the lowest state found from 17 collinear starts. The list's distances and energies, per magnetic atom, are from rougher runs with fewer k-points, on the structure relaxed from parallel spins. With the two compared states relaxed and with the full k-points, this state lies 2.2 meV per magnetic atom below parallel spins. Most of the moment lies outside the spheres of the atoms that count as magnetic, so these energies aren't couplings between those atoms' spins. The list leaves out the starts that lost their opposed spins, or that were compared only on other k-points, and some higher states. On the structure relaxed from parallel spins, this order lies 2.2 meV per magnetic atom below them with the full k-points, and 2.0 below them with a finer mesh. The atoms that count as magnetic here are 4/5 of the Ba.", "Another opposed order of its spins, which wasn't relaxed, may lie as low, and would have somewhat different moments and bands."]}}